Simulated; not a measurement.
{"formula": "NaEuP2O7", "space_group": "P2_1/c", "property": "altermagnetism and spin splitting", "method": {"name": "r²SCAN", "program": "dft", "known_error": "Its classing of a given order agreed with a second analysis for all 137 antiferromagnets in our tests, so it is as sure as the calculated order and structure."}, "notes": ["These values belong to the calculated collinear order, which may well not be the real one, and another order would have others.", "In the calculated order, spins are opposed in all of the Eu–Eu pairs at 4.24 Å and in none at 5.26 Å. The real crystal's pattern can be another.", "The remaining notes are on the crystal's structure and ground state.", "r²SCAN puts Eu's filled 4f levels too high, which narrows the gap of a compound of divalent Eu or closes it, and its volume can be 5% too small. It also binds trivalent Eu too weakly, by about 0.6 eV for each Eu atom beyond its usual error, in our test against measurement.", "Beside the open 4f shell of trivalent Ce, Eu or Yb, the gap in r²SCAN usually opens at the 4f levels, and was 4 to 8 times too narrow in our tests on five oxides.", "r²SCAN can choose the wrong magnetic order, or give one to a crystal that really has none."], "caution": "Some of these results are doubtful; see the notes after them.", "values": {"is_altermagnet": false, "largest_spin_moment_within_a_sphere_μB": 5.98, "best_other_order_less_best_altermagnet_meV_per_magnetic_atom": -0.5}, "structure": {"cell": {"a": 5.264, "b": 8.414, "c": 13.439, "beta": 111.34}, "sites": [["Na", "4e", 0.1399, 0.1124, 0.4228], ["Eu", "4e", 0.4594, 0.1961, 0.7324], ["P", "4e", 0.0809, 0.5022, 0.3186], ["P", "4e", 0.2302, 0.7434, 0.9686], ["O", "4e", 0.0425, 0.16, 0.5867], ["O", "4e", 0.1328, 0.1741, 0.8244], ["O", "4e", 0.1889, 0.5705, 0.4378], ["O", "4e", 0.2236, 0.0409, 0.2309], ["O", "4e", 0.2546, 0.575, 0.2606], ["O", "4e", 0.3094, 0.7381, 0.0881], ["O", "4e", 0.4459, 0.6782, 0.929]], "relaxed_in": "r²SCAN", "starting_structure": "a calculated one from the Materials Project"}, "ground_state": {"method": "r²SCAN", "program": "dft", "energy_above_hull_meV_per_atom": 0, "magnetic_order": "antiferromagnetic", "kind_of_order_is_decided_in_this_method": false}, "notes_on_the_results": {"notes": ["It isn't an altermagnet, since an inversion takes one spin's atoms to the other's, which makes the two spins' bands the same at every k-point. Of the orders that were searched, the best altermagnet lies within 1 meV per Eu of it, which is too close to rank. That compares the best order of each sort on the structure and k-points of the search's rougher runs, and so leaves out what each gains by relaxing.", "The remaining notes are on the crystal's structure and ground state.", "Its Eu has a moment of about 6 μB, which marks it as trivalent, or nearly so. The real trivalent ion has no moment in its ground state, since its orbital moment, which is left out here, cancels its spin. r²SCAN also puts its one empty majority-spin 4f level at or just above the Fermi level, which closes any real gap or makes it far too narrow.", "The magnetic order is undecided, since the lowest states are too close to rank with confidence."]}}